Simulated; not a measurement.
{"material": "amorphous In₃₈Al₂₃Si₂₀Sn₁₉ oxide", "family": "amorphous oxide semiconductors", "design": {"base": "In", "second": "Sn", "second_percent": 19, "third": "Al", "third_percent": 23, "fourth": "Si", "fourth_percent": 20}, "nominal_atomic_percent": {"Al": 8.53, "In": 14.1, "O": 62.89, "Si": 7.42, "Sn": 7.05}, "method": "One cell of this glass, which learned potentials quenched from the melt and DFT then relaxed. One cell's values scatter about the glass's. Springs kept the hot anions from pairing. So fast a quench leaves more disorder than a real glass has, and the composition may really crystallise or unmix. VASP then calculated the cells in r²SCAN+rVV10 at one k-point, without spin. A cell counts as relaxed if no force is over 0.15 eV/Å. A learned potential proposes how the ions follow a strain or a field, and directions in which it slides are pinned. That can leave one cell's modulus a fifth too high. The moduli are Voigt's averages, an upper bound. Neighbours are counted within 1.32 times the cation's usual distance to its three nearest anions, and their means are over the cations. The mean bond length averages each kind of bond's median. The formation energy is from the elements' crystals and molecules, whose runs had their own cutoff and k-meshes, with no correction. The electrons' responses are plain r²SCAN's. The spectrum is of independent electrons on a finer mesh, with the empty bands raised by HSE06's shift. Tauc's line is fitted where α is 30,000 to 200,000 per cm, and no gap is given where it ends well below the cells' lowest transitions. The index is at 633 nm, from ε∞ in a finite field, with that spectrum's dispersion.", "check_against_measurements": {"summary": "Against measurements on dense films and bulk glasses of oxides and oxynitrides, this method's mean error, and its root-mean-square error in a change, were: density 1% low and 5% (45 cases); Young's modulus 18% low and 21% (29 cases); index 1% high and 3% (34 cases); dielectric constant κ 3% low and 37% (76 cases); Tauc gap 13% low and 23% (31 cases, and 1 with no value). Over amorphous materials of all sorts, they were 1% high and 2% for 50 bond lengths, and 1% high and 13% for 53 coordination numbers. No formation energy or thermal conductivity was compared.", "properties": {"density": {"bar": "met", "least_change_taken_as_resolved": "12%"}, "Young's modulus": {"bar": "missed, with an error in a change of 21% (23% among films), against a bar of 11% and 64% for predicting no change", "least_change_taken_as_resolved": "26%"}, "refractive index": {"bar": "missed, with an error in a change of 4.1% among films, against a bar of 3.5% and 19% for predicting no change", "least_change_taken_as_resolved": "7%"}, "dielectric constant κ": {"bar": "missed, with an error in a change of 37% (45% among films), against a bar of 15% and 90% for predicting no change", "least_change_taken_as_resolved": "57%"}, "mean bond length": {"bar": "missed, with an error in a change of 2.7% among films, against a bar of 2% and 22% for predicting no change", "least_change_taken_as_resolved": "4%"}, "mean coordination number": {"bar": "missed, with an error in a change of 13% (15% among films), against a bar of 10% and 69% for predicting no change", "least_change_taken_as_resolved": "17%"}}}, "atoms_in_the_cell": {"Al": 8, "In": 14, "O": 63, "Si": 8, "Sn": 7}, "density_g_per_cm3": 5.112, "youngs_modulus_gpa": 109.723, "mean_coordination": 5.054, "mean_bond_length_angstrom": 1.979, "formation_energy_ev_per_atom": -2.315, "static_dielectric_constant": 12.188, "refractive_index": 1.855, "tauc_gap_ev": 3.381, "bulk_modulus_gpa": 98.995, "shear_modulus_gpa": 41.711, "electronic_dielectric_constant": 3.337, "hse06_gap_between_levels_at_gamma_ev": 3.229, "failures": [], "structure_from_the_learned_potential": {"cubic_cell_side_angstrom": 10.833, "positions_angstrom": {"Al": [[8.16, 5.442, 0.274], [9.689, 2.994, 1.936], [2.565, 6.879, 2.0], [8.088, 5.994, 4.791], [6.636, 4.193, 2.711], [8.197, 1.388, 7.996], [5.68, 2.416, 10.015], [5.19, 9.46, 0.25]], "In": [[0.106, 0.238, 10.543], [5.44, 10.293, 8.181], [9.82, 1.152, 5.126], [9.577, 9.833, 2.638], [6.881, 4.488, 8.197], [4.276, 1.903, 2.271], [1.911, 5.934, 5.399], [6.953, 9.408, 5.299], [10.734, 7.483, 10.37], [1.506, 3.21, 0.499], [6.53, 7.638, 2.57], [9.317, 9.199, 7.917], [2.902, 7.7, 9.717], [7.2, 1.124, 2.461]], "O": [[3.327, 8.319, 2.487], [0.318, 10.022, 7.417], [4.491, 1.39, 9.148], [2.288, 2.144, 2.126], [1.824, 1.272, 10.114], [5.766, 8.572, 6.929], [2.962, 5.705, 7.235], [6.68, 10.047, 10.353], [7.74, 10.504, 7.961], [3.069, 10.735, 3.571], [8.722, 1.982, 6.475], [7.496, 7.591, 4.314], [0.612, 4.749, 6.834], [0.516, 10.405, 1.701], [2.919, 3.857, 5.229], [8.977, 4.127, 8.594], [1.206, 1.76, 5.097], [8.162, 10.743, 3.947], [5.574, 7.826, 0.79], [8.743, 3.78, 0.223], [6.78, 5.494, 1.49], [9.412, 6.478, 0.87], [9.107, 8.896, 5.859], [9.429, 9.481, 10.191], [9.44, 5.414, 3.885], [5.95, 0.265, 6.217], [6.696, 5.114, 4.194], [4.057, 6.478, 5.042], [1.011, 7.3, 1.261], [0.537, 7.508, 5.8], [2.937, 3.385, 9.75], [4.678, 10.441, 1.608], [7.231, 6.041, 9.761], [5.857, 2.005, 0.913], [10.266, 1.692, 3.141], [7.988, 3.05, 2.632], [8.235, 5.74, 6.503], [5.615, 5.356, 6.845], [0.117, 10.184, 4.531], [10.213, 8.033, 3.497], [5.487, 4.141, 9.91], [2.684, 0.177, 7.995], [1.295, 9.203, 9.638], [4.927, 3.803, 3.032], [3.48, 6.151, 0.658], [2.727, 8.432, 7.566], [3.717, 1.413, 5.634], [5.424, 9.167, 3.733], [8.53, 0.369, 1.05], [8.026, 8.81, 1.521], [6.918, 2.337, 8.744], [2.323, 2.602, 7.522], [0.144, 4.243, 1.859], [5.813, 2.94, 5.802], [10.441, 2.167, 0.492], [1.732, 6.026, 3.333], [9.529, 1.601, 9.174], [9.69, 7.261, 8.573], [4.195, 9.438, 9.702], [1.389, 6.284, 9.443], [4.629, 6.819, 9.037], [0.334, 3.858, 9.619], [5.581, 1.209, 3.78]], "Si": [[2.485, 2.412, 5.861], [4.074, 9.636, 2.937], [1.766, 9.669, 8.046], [9.716, 3.106, 9.862], [8.083, 9.845, 0.257], [2.852, 1.611, 8.889], [5.312, 1.482, 5.382], [10.505, 8.603, 5.024]], "Sn": [[5.351, 5.973, 10.686], [10.648, 6.149, 2.535], [9.849, 5.6, 7.521], [1.919, 4.584, 8.477], [1.289, 0.735, 3.209], [4.906, 4.585, 5.062], [4.481, 7.044, 7.026]]}}, "structure_relaxed_by_dft": {"cubic_cell_side_angstrom": 10.808, "positions_angstrom": {"Al": [[8.137, 5.429, 0.258], [9.67, 2.973, 1.929], [2.565, 6.836, 1.99], [8.067, 5.969, 4.774], [6.616, 4.181, 2.691], [8.203, 1.409, 7.969], [5.689, 2.422, 9.985], [5.153, 9.446, 0.263]], "In": [[0.131, 0.243, 10.52], [5.463, 10.279, 8.177], [9.804, 1.127, 5.139], [9.551, 9.781, 2.64], [6.901, 4.497, 8.15], [4.267, 1.895, 2.26], [1.902, 5.89, 5.378], [6.938, 9.374, 5.292], [10.692, 7.467, 10.35], [1.533, 3.216, 0.527], [6.486, 7.599, 2.568], [9.299, 9.191, 7.913], [2.875, 7.732, 9.672], [7.198, 1.119, 2.486]], "O": [[3.323, 8.274, 2.484], [0.304, 10.005, 7.309], [4.514, 1.393, 9.098], [2.278, 2.132, 2.159], [1.871, 1.268, 10.136], [5.761, 8.554, 6.929], [2.96, 5.693, 7.21], [6.645, 10.022, 10.33], [7.738, 10.506, 7.969], [3.03, 10.674, 3.602], [8.67, 2.011, 6.427], [7.491, 7.566, 4.292], [0.624, 4.704, 6.809], [0.515, 10.368, 1.699], [2.901, 3.841, 5.204], [9.009, 4.159, 8.567], [1.187, 1.734, 5.113], [8.15, 10.707, 3.956], [5.525, 7.805, 0.785], [8.728, 3.772, 0.21], [6.758, 5.479, 1.472], [9.387, 6.454, 0.875], [9.06, 8.861, 5.862], [9.404, 9.448, 10.181], [9.421, 5.368, 3.885], [5.948, 0.267, 6.217], [6.67, 5.106, 4.173], [4.036, 6.469, 5.006], [1.019, 7.277, 1.244], [0.459, 7.406, 5.832], [2.959, 3.375, 9.73], [4.655, 10.416, 1.633], [7.21, 6.048, 9.727], [5.853, 2.003, 0.907], [10.234, 1.68, 3.143], [7.975, 3.048, 2.618], [8.213, 5.715, 6.488], [5.612, 5.368, 6.818], [0.114, 10.126, 4.53], [10.197, 7.982, 3.503], [5.478, 4.142, 9.856], [2.651, 0.219, 7.964], [1.25, 9.222, 9.56], [4.91, 3.789, 3.023], [3.471, 6.057, 0.68], [2.723, 8.444, 7.503], [3.702, 1.4, 5.632], [5.406, 9.134, 3.751], [8.508, 0.368, 1.053], [7.979, 8.781, 1.527], [6.944, 2.354, 8.736], [2.328, 2.621, 7.514], [0.149, 4.227, 1.865], [5.784, 2.942, 5.812], [10.432, 2.166, 0.484], [1.719, 6.004, 3.325], [9.568, 1.616, 9.109], [9.653, 7.252, 8.556], [4.153, 9.449, 9.688], [1.386, 6.307, 9.381], [4.592, 6.824, 9.01], [0.374, 3.874, 9.627], [5.559, 1.203, 3.779]], "Si": [[2.47, 2.401, 5.857], [4.052, 9.598, 2.96], [1.749, 9.682, 7.971], [9.722, 3.117, 9.827], [8.052, 9.82, 0.263], [2.867, 1.632, 8.882], [5.296, 1.477, 5.384], [10.461, 8.555, 5.039]], "Sn": [[5.325, 5.96, 10.642], [10.622, 6.121, 2.532], [9.864, 5.632, 7.461], [1.929, 4.579, 8.462], [1.274, 0.717, 3.216], [4.889, 4.578, 5.05], [4.467, 7.04, 6.994]]}}, "run_times": ["melt and quench on the learned potential PET-MAD-S 1.6 (with VASP's single points, to correct its pressure), 6 runs (97 to 102 atoms): 1,844 to 6,821 s each on 16 vCPUs (AMD EPYC, Intel Xeon).", "r²SCAN+rVV10 relaxation in VASP, 6 runs (97 to 102 atoms): 367 to 1,748 s each on 16 vCPUs (AMD EPYC, Intel Xeon).", "r²SCAN response to a field in VASP, 4 runs (97 to 102 atoms): 1,276 to 4,311 s each on 16 vCPUs (AMD EPYC).", "r²SCAN+rVV10 force constants in VASP, 4 runs (97 to 102 atoms): 912 to 1,647 s each on 16 vCPUs (AMD EPYC).", "r²SCAN+rVV10 elastic constants in VASP, 6 runs (97 to 102 atoms): 903 to 2,137 s each on 16 vCPUs (AMD EPYC, Intel Xeon).", "HSE06 levels in VASP, 4 runs (97 to 102 atoms): 205 to 323 s each on 16 vCPUs (AMD EPYC).", "r²SCAN optical spectrum in VASP, 4 runs (97 to 102 atoms): 822 to 2,414 s each on 16 vCPUs (AMD EPYC, Intel Xeon)."]}